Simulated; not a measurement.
{"formula": "Pu(OH)2Br", "space_group": "P2_1/m", "property": "altermagnetism and spin splitting", "method": {"name": "r²SCAN+U (U = 1 eV on Pu)", "program": "dft", "known_error": "Its classing of a given order agreed with a second analysis for all 137 antiferromagnets in our tests, so it is as sure as the calculated order and structure."}, "notes": ["The values leave out spin–orbit coupling.", "The remaining notes are on the crystal's structure and ground state.", "The moments on plutonium are the spins alone, without the orbital moment, which opposes the spin and is usually as large or larger. The real moments on plutonium, and their order, may be quite different, or they may vanish. With five 5f electrons plutonium's real moment is about 1 μB at most, and with six it is zero, so a larger spin here doesn't mean a larger real moment.", "With spin–orbit coupling a gap in r²SCAN+U is usually too narrow, so it needn't be nearer the real one than the gap without.", "r²SCAN+U can choose the wrong magnetic order, or give one to a crystal that really has none."], "values": {"is_altermagnet": false, "largest_spin_moment_within_a_sphere_μB": 4.49}, "structure": {"cell": {"a": 6.277, "b": 3.952, "c": 7.114, "beta": 113.06}, "sites": [["Pu", "2e", 0.1875, 0.25, 0.3727], ["O", "2e", 0.0722, 0.25, 0.6578], ["O", "2e", 0.6053, 0.25, 0.4302], ["H", "2e", 0.1961, 0.25, 0.7923], ["H", "2e", 0.6121, 0.25, 0.2968], ["Br", "2e", 0.733, 0.25, 0.9432]], "relaxed_in": "r²SCAN+U (U = 1 eV on Pu)", "starting_structure": "a calculated one, made by putting other elements into a structure from the Materials Project or the Crystallography Open Database and relaxing it with the learned potential PET-OMat"}, "ground_state": {"method": "r²SCAN+U", "program": "dft", "energy_above_hull_meV_per_atom": 0, "magnetic_order": "antiferromagnetic"}, "notes_on_the_results": {"notes": ["In the calculated order, spins are parallel out to 3.95 Å, and opposed in all of the Pu–Pu pairs at 4.01 Å and in all at 4.12 Å. The real crystal's pattern can be another.", "It isn't an altermagnet, since a translation takes one spin's atoms to the other's, which makes the two spins' bands the same at every k-point. None of the orders that were searched is one."]}}